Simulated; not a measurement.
{"formula": "K2(N3)Br", "space_group": "P4/mbm", "property": "electric field gradients and quadrupole couplings", "method": {"name": "r²SCAN", "program": "dft", "known_error": "In our tests on 74 crystals, 83 quadrupole couplings of various elements lay typically 10% from the measured ones, and within 25% four times in five, though small ones can be far off."}, "notes": ["The gradients are for atoms at rest. Vzz is the tensor's principal value of largest size. A coupling is the size of eQVzz/h, for the isotope's tabulated quadrupole moment Q (Stone, IAEA, INDC(NDS)-0833, 2021). A site's number counts its element's sites in the structure's order.", "The remaining notes are on the crystal's structure and ground state.", "r²SCAN makes azides too stable beside N₂. So an azide can seem stable though the real one would release energy by giving off N₂.", "The gap in r²SCAN is typically 20 to 30% too narrow, by our tests."], "structure": {"cell": {"a": 5.887, "c": 7.416}, "sites": [["K", "4e", 0, 0, 0.2521], ["N", "2c", 0, 0.5, 0.5], ["N", "4h", 0.1411, 0.6411, 0.5], ["Br", "2d", 0, 0.5, 0]], "relaxed_in": "r²SCAN", "starting_structure": "a calculated one, made by putting other elements into a structure from the Materials Project or the Crystallography Open Database and relaxing it with the learned potential PET-OMat"}, "values": {"sites": {"K": {"Vzz_1e21_V_per_m2": 0.191, "asymmetry": 0.0, "isotope": "39K", "quadrupole_coupling_size_MHz": 0.279, "highest_NQR_line_MHz": 0.139}, "N1": {"Vzz_1e21_V_per_m2": -1.49, "asymmetry": 0.23, "isotope": "14N", "quadrupole_coupling_size_MHz": 0.739, "highest_NQR_line_MHz": 0.596}, "N2": {"Vzz_1e21_V_per_m2": 4.15, "asymmetry": 0.07, "isotope": "14N", "quadrupole_coupling_size_MHz": 2.05, "highest_NQR_line_MHz": 1.58}, "Br": {"Vzz_1e21_V_per_m2": 0.74, "asymmetry": 0.36, "Vzz_axis": "at right angles to c", "isotope": "79Br", "quadrupole_coupling_size_MHz": 5.52, "highest_NQR_line_MHz": 2.82}}}, "ground_state": {"method": "r²SCAN", "program": "dft", "energy_above_hull_meV_per_atom": 13, "magnetic_order": "none"}, "notes_on_the_results": {"notes": ["By Löwdin's projections, Br's p orbital along the axis of Vzz holds 1.92 electrons, and the two across it 1.93 each on average. These counts move charge from anions to cations, so they compare only between sites with like neighbours, and to about 0.03 electron. In our tests an imbalance of under 0.2 electron followed the gradient poorly."]}, "run_times": {"this_property": ["r²SCAN single point with electric field gradients (12 atoms, 150 k-points): 11 s on 4 vCPUs (Intel Xeon).", "r²SCAN single point (12 atoms, 150 k-points): 14 s on 4 vCPUs (Intel Xeon).", "Together these used 1.7 vCPU-minutes."]}}